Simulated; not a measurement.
{"formula": "NaNiP3O9", "space_group": "R3", "property": "relaxed structure and formation energy", "method": {"name": "r²SCAN+U (U = 2.4 eV on Ni)", "program": "dft", "known_error": "On oxides and halides with a U in our tests, it missed measured formation enthalpies by 0.03 eV per atom and volumes by 1% on average. Its competing phases and elements may have used any of our builds. Put on one zero, their energies agreed within 0.13 meV per atom in nine of ten, but about one magnetic run in fifty ended in another state."}, "notes": ["A learned potential took the relaxation's first steps, and DFT finished it. No distortion of lower symmetry was looked for, except any that an order of spins or orbitals brings, so the crystal may be unstable against one.", "The hull is built from a list of measured and predicted phases of these elements, in the same method. Most of those were relaxed by a learned potential and then loosely by DFT, which in a few left the potential's cell as it was.", "The energies of the metals with a U, and of O₂, F₂ and Cl₂, each have a shift that is fitted to measured formation enthalpies.", "A label such as O1 counts that element's sites, in the structure's order.", "The formation energy is relative to bcc Na, Ni's fitted energy, black P (measured enthalpies usually start from red P or else from white P, which lies higher) and O₂'s fitted energy.", "In our tests on oxides of divalent Mn or Ni, the gap in r²SCAN with a U was mostly too narrow, by up to 1.8 eV.", "r²SCAN+U can choose the wrong magnetic order, or give one to a crystal that really has none."], "caution": "Some of these results are doubtful; see the notes after them.", "values": {"formation_energy_eV_per_atom": -2.309, "energy_above_hull_meV_per_atom": 20, "band_gap_eV": 5.07, "gap_is_direct": false, "least_direct_gap_eV": 5.09, "density_g_per_cm3": 2.74, "volume_Å3_per_atom": 13.77, "magnetic_order": "ferromagnetic", "kind_of_order_is_decided_in_this_method": false, "net_moment_μB_per_formula_unit": 2.0, "dimensions_of_bonding": 3, "is_polar": true, "nearest_neighbours_Å": {"P–O": 1.49, "Ni–O": 2.06, "Na–O": 2.5}, "neighbours": {"Na": "9 O (3 at 2.50, 3 at 2.82 and 3 at 3.07 Å)", "Ni": "6 O (3 at 2.06 and 3 at 2.07 Å) [NiO₆ octahedron, angles 86 to 96°]", "P": "4 O (2 at 1.49, 1 at 1.59 and 1 at 1.62 Å)", "O1": "2 P at 1.59 and 1.62 Å (128° apart) and 1 Na at 3.07 Å", "O2": "1 P at 1.49 Å, 1 Ni at 2.07 Å (P–O–Ni 125°) and 1 Na at 2.50 Å", "O3": "1 P at 1.49 Å, 1 Ni at 2.06 Å (P–O–Ni 126°) and 1 Na at 2.82 Å"}, "shortest_distances_of_other_pairs_Å": {"Na–Ni": 3.16}, "lowest_mixture_of_other_formulas": [{"formula": "NiP2O6", "space_group": "C2/c", "share_of_atoms": 0.643, "formation_energy_eV_per_atom": -2.218, "structure_is_from": "our own calculations"}, {"formula": "NaPO3", "space_group": "P-1", "share_of_atoms": 0.357, "formation_energy_eV_per_atom": -2.496, "structure_is_from": "the Materials Project"}], "energy_above_that_mixture_meV_per_atom": 9}, "measured": ["Measured on NaNiP3O9 (Pcca): volume 12.71 Å³/atom (298 K, diffraction)."], "structure": {"cell": {"a": 9.985, "c": 6.7}, "sites": [["Na", "3a", 0, 0, 0], ["Ni", "3a", 0, 0, 0.4717], ["P", "9b", 0.1109, 0.7655, 0.3444], ["O", "9b", 0.0608, 0.7158, 0.5699], ["O", "9b", 0.0769, 0.889, 0.2825], ["O", "9b", 0.1864, 0.0636, 0.6569]], "relaxed_in": "r²SCAN+U (U = 2.4 eV on Ni)", "before_relaxation": {"source": "a calculated one from the Open Quantum Materials Database", "space_group": "R3", "cell": {"a": 9.808, "c": 6.579}, "sites": [["Na", "3a", 0, 0, 0], ["Ni", "3a", 0, 0, 0.4774], ["P", "9b", 0.1153, 0.7689, 0.3545], ["O", "9b", 0.0648, 0.7207, 0.5856], ["O", "9b", 0.0808, 0.8936, 0.2833], ["O", "9b", 0.1834, 0.0543, 0.6689]]}}, "notes_on_the_results": {"notes": ["The lowest orders that were compared lie within 1 meV per magnetic atom of each other, so in this method the crystal would order only below about 10 K, if at all, unless other pairs of spins couple more strongly.", "Through its 9 O, Na shares faces with 2 Ni, edges with 3 P, and corners with 6 P. Through its 6 O, Ni shares faces with 2 Na, and corners with 6 P. Through its 4 O, P shares an edge with 1 Na, and corners with 2 Na, 2 Ni and 2 P (P–O–P 128°).", "The crystal lies 20 meV per atom above another structure of this formula, one from the Materials Project in space group Pcca. That structure has a formation energy of −2.328 eV per atom and 12.9 Å³ per atom, and is listed with 112 atoms in its primitive cell. On its own mesh of k-points, that structure's gap is 4.9 eV in r²SCAN+U (a full calculation may find another magnetic order, and a gap that differs by about 1 eV). The Materials Project or the COD lists a sample in that space group.", "The magnetic order is undecided, since the lowest states are too close to rank with confidence.", "Occupations of the d shells' natural orbitals, out of 1 for each spin, with U = 2.4 eV on Ni: Ni, majority 1.00 × 3, 0.99 × 2 and minority 1.00 × 3, 0.11 × 2.", "The band gap runs from the top of the valence bands at the zone-boundary point k = (0.5, 0.5, 0) in the majority spin to the bottom of the conduction bands at the zone-boundary point k = (0.5, 0, 0.5) in the other. The least direct gap within one spin lies at the zone-boundary point k = (0.5, 0, 0.5). Here k is in the reciprocal axes of the conventional cell."]}, "run_times": {"relaxation_and_ground_state": ["The learned potential PET-OMat, first guess at the structure, which DFT may not use (14 atoms): 13 s on 4 vCPUs (AMD EPYC).", "r²SCAN+U single point, 3 runs (14 atoms, 4×4×4 k-mesh): from 9 s (light settings) to 22 s (spin-polarised) on 4 vCPUs (Intel Xeon), summing to 51 s.", "r²SCAN+U single point, 8 runs (spin-polarised): from 9 s (28 atoms, 32 k-points, light settings) to 64 s (28 atoms, 128 k-points) on 16 vCPUs (Intel Xeon), summing to 3.2 min.", "r²SCAN+U relaxation (14 atoms, 4×4×4 k-mesh, spin-polarised, 7 steps): 12 s on 16 vCPUs (Intel Xeon).", "r²SCAN+U single point with band energies, 3 runs (14 atoms, 256 k-points, spin-polarised): from 18 s (bands at 19 k-points) to 26 s (bands at 65 k-points) on 16 vCPUs (Intel Xeon), summing to 69 s.", "Together these used 78 vCPU-minutes."]}}